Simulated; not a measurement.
{"formula": "KTlSnF6", "space_group": "P-31c", "property": "band gap", "method": {"name": "HSE06, without phonons or spin–orbit coupling, but for the values that name the coupling", "program": "dft"}, "notes": ["HSE06's band edges were sought on its k-mesh, at points where the ground state's bands lie at or near their edges, and where its own levels pointed to a narrower gap. So a place that symmetry doesn't fix is usually taken from those bands, and is only rough.", "The change that spin–orbit coupling makes to the gap is from HSE06 made self-consistent with it.", "In our tests on five halides of Tl or Pb, HSE06's gap with the coupling was 0.4 to 1.0 eV narrower than the measured one.", "Coordinates of k are in the reciprocal axes of the conventional cell."], "values": {"band_gap_eV": 5.6, "gap_type": "indirect", "valence_top_at": "near k = (0.66, −0.33, 0.45)", "conduction_bottom_at": "Γ", "least_direct_gap_eV": 5.74, "least_direct_gap_at": "Γ", "band_gap_with_spin_orbit_eV": 5.46, "least_direct_gap_with_spin_orbit_eV": 5.6}, "structure": {"cell": {"a": 6.466, "c": 9.577}, "sites": [["K", "2c", "1/3", "2/3", 0.25], ["Tl", "2b", 0, 0, 0], ["Sn", "2d", "2/3", "1/3", 0.25], ["F", "12i", 0.0779, 0.414, 0.635]], "relaxed_in": "r²SCAN", "starting_structure": "a calculated one from the Alexandria database"}, "ground_state": {"method": "r²SCAN", "program": "dft", "energy_above_hull_meV_per_atom": 31, "band_gap_eV": 4.85, "band_gap_with_spin_orbit_eV": 4.69, "magnetic_order": "none"}, "notes_on_the_results": {"on_the_method": {"known_error": "In our tests on ten ionic halides to which it gave 4 to 6 eV, HSE06 was 1.1 to 2.6 eV narrower than the measured band gap."}}, "run_times": {"this_property": ["HSE06 single point with band energies, 2 runs (18 atoms): 12 s (12 k-points, bands at 1 k-point) and 23 s (18 k-points, bands at 4 k-points) on 16 vCPUs (AMD EPYC).", "HSE06+SOC single point with band energies (18 atoms, 12 k-points, bands at 1 k-point): 38 s on 32 vCPUs (AMD EPYC).", "Together these used 30 vCPU-minutes."]}}